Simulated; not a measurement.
{"material": "Ni(001) on CeO₂(111) (fluorite structure)", "family": "metal films on oxides and halides", "design": {"metal": "Ni(001)", "substrate": "CeO2(111)"}, "interface": "Ni(001) on CeO₂(111) (fluorite structure)", "metal_structure": "fcc", "model": "A clean film on a clean face, at 0 K. It is strained to a common cell with at least six of its atoms to a layer, and never to a smaller one or a multiple of that, even where the two lattices match, so it usually meets the face at many different sites. The work of adhesion is the work to part them, or twice the metal's surface energy if that is less. The contact angle follows from it by the Young–Dupré equation.", "method": "r²SCAN+rVV10 with PAW at 450 eV, in the DFT code. The learned potential PET-MAD searched for the face's reconstruction and the film's placing, and DFT relaxed the lowest that it found, with the ceramic's lower half held and the film's outer layers rigid. There is no dipole correction. Each material's crystal and surface energy, and an insulator's band edges, were calculated once beforehand, and aren't among this design's timed runs.", "check_against_measurements": {"summary": "The work of adhesion was compared with published wetting, mostly read at second hand (Harding 1970, Ogino 1973, Li 1992, Gladkikh 2015, and others). Nearly all is of liquid drops, whose works were divided by 0.78, the median ratio of the liquids' measured tensions to the calculated surface energies. On 46 pairs, changes were 0.73 J/m² off, against 0.84 for predicting none, but changes of substrate alone were no better than predicting none, and Fe, Co and Ni on silica came out about 1 J/m² too low. So the least change is supported only for a change of metal. A single contact angle, fitted to all pairs, does better, at 0.60. Pairs that reacted in the laboratory were left out, though some are allowed here, such as Ti on MgO. The angle was not scored, and the height and the barrier are unchecked. Three pairs that were found later, on Y₂O₃ and BaTiO₃, were missed by 0.4 to 0.6 J/m², and leave those figures nearly as they are. Only 16 of the listed crystals were compared, so the rest are unchecked, as are films of Sb, Bi and compounds.", "properties": {"work of adhesion": {"bar": "missed, with an error in a change of 0.73 J/m² where at most 0.45 was allowed, and 73% of signs right where 80% were needed", "least_change_taken_as_resolved": "0.8 J/m²"}}, "failed": {"a work of adhesion's change between two substrates": "an error in a change of 0.68 J/m², against a bar of 0.45 and 0.60 for predicting no change"}}, "warnings": ["A barrier below about 1 eV may be no barrier at all, since r²SCAN's Fermi level stops near its own conduction edge, which lies up to 0.8 eV below HSE06's.", "The pair was screened for reactions by a potential with no spin, which can miss this metal's.", "There is no Hubbard U, and no spin unless the metal is a magnet, so electrons that pass to the oxide's cations are poorly described."], "work_of_adhesion_J_per_m2": 2.0, "work_to_part_J_per_m2": 2.0, "work_to_part_before_sides_relax_J_per_m2": 2.6, "work_to_part_by_PET_MAD_J_per_m2": 1.78, "given_back_as_sides_relax_J_per_m2": {"film": 0.1, "ceramic": 0.51}, "contact_angle_degrees": 108, "metal_surface_energy_J_per_m2": 2.91, "ceramic_surface_energy_mean_of_both_faces_J_per_m2": 1.06, "first_layer_above_highest_ceramic_atom_angstrom": 1.51, "first_layer_to_nearest_ceramic_atom": {"Ni–O": {"least_angstrom": 1.86, "mean_angstrom": 2.16, "film_atoms": 15, "film_atoms_near_the_least": 11, "near_means_within_angstrom": 0.35}, "Ni–Ce": {"least_angstrom": 2.87, "mean_angstrom": 3.08, "film_atoms": 15, "film_atoms_near_the_least": 12, "near_means_within_angstrom": 0.35}}, "in_the_top_angstrom_of_a_cell_of_the_bare_face": "1 O and 1 Ce", "area_angstrom2": 89.1, "film_principal_strains": [0.0135, -0.0247], "angle_as_laid_between_film_shortest_in_plane_bond_and_face_shortest_repeat_degrees": 5.2, "k_mesh": [3, 3, 1], "electron_barrier_with_HSE06_edges_eV": 0.83, "ceramic_HSE06_gap_on_its_mesh_eV": 3.7, "barrier_range_over_the_middle_atoms_eV": 0.36, "barrier_definition": "The bulk's HSE06 conduction edge, lined up on the electrostatic potential at the slab's middle atoms, less the slab's r²SCAN+rVV10 Fermi level. The range is the span of those atoms' line-ups. That span is between single sites of a thin, relaxed slab, and isn't the mean's error. In 173 test designs the innermost atoms alone moved the mean by at most about 0.25 eV.", "bulk_HSE06_and_r2SCAN_edges_seconds_on_16_CPUs": 5, "structure_relaxed_by_PET_MAD": {"cell_angstrom": [[-1.917, 9.959, 0.0], [-7.666, -6.639, 0.0], [0.0, 0.0, 25.892]], "elements": ["O", "O", "O", "O", "O", "O", "O", "Ce", "Ce", "Ce", "Ce", "Ce", "Ce", "Ce", "O", "O", "O", "O", "O", "O", "O", "O", "O", "O", "O", "O", "O", "O", "Ce", "Ce", "Ce", "Ce", "Ce", "Ce", "Ce", "O", "O", "O", "O", "O", "O", "O", "O", "O", "O", "O", "O", "O", "O", "Ce", "Ce", "Ce", "Ce", "Ce", "Ce", "Ce", "O", "O", "O", "O", "O", "O", "O", "Ni", "Ni", "Ni", "Ni", "Ni", "Ni", "Ni", "Ni", "Ni", "Ni", "Ni", "Ni", "Ni", "Ni", "Ni", "Ni", "Ni", "Ni", "Ni", "Ni", "Ni", "Ni", "Ni", "Ni", "Ni", "Ni", "Ni", "Ni", "Ni", "Ni", "Ni", "Ni", "Ni", "Ni", "Ni", "Ni", "Ni", "Ni", "Ni", "Ni", "Ni", "Ni", "Ni", "Ni", "Ni", "Ni", "Ni", "Ni", "Ni", "Ni", "Ni", "Ni", "Ni", "Ni", "Ni", "Ni", "Ni", "Ni", "Ni", "Ni"], "positions_angstrom": [[-3.835, 2.213, 5.5], [-1.918, 5.532, 5.5], [-7.668, 2.213, 5.5], [-1.918, -1.107, 5.5], [-7.668, -4.427, 5.5], [-5.751, -1.107, 5.5], [-5.751, 5.532, 5.5], [-5.751, 1.107, 6.263], [-3.835, 4.426, 6.263], [-1.918, 7.746, 6.263], [-3.835, -2.213, 6.263], [-1.918, 1.107, 6.263], [-7.668, -2.213, 6.263], [-7.668, 4.426, 6.263], [-7.668, -0.0, 7.05], [-5.751, 3.319, 7.05], [-3.834, 6.639, 7.05], [-5.751, -3.32, 7.05], [-3.834, -0.0, 7.05], [-1.918, 3.319, 7.05], [-0.001, -0.0, 7.05], [-5.751, 1.106, 8.576], [-3.834, 4.426, 8.576], [-1.918, 7.745, 8.576], [-3.834, -2.214, 8.576], [-1.918, 1.106, 8.576], [-7.668, -2.214, 8.576], [-7.668, 4.426, 8.576], [-7.666, 0.0, 9.373], [-5.75, 3.32, 9.373], [-3.833, 6.639, 9.373], [-5.75, -3.32, 9.373], [-3.833, 0.0, 9.373], [-1.917, 3.32, 9.373], [0.0, 0.0, 9.373], [-3.812, 2.204, 10.225], [-1.92, 5.535, 10.197], [-7.63, 2.239, 10.2], [-1.947, -1.109, 10.2], [-7.667, -4.423, 10.218], [-5.772, -1.097, 10.185], [-5.739, 5.503, 10.212], [-7.724, 0.045, 11.787], [-5.686, 3.279, 11.882], [-3.824, 6.625, 11.828], [-5.696, -3.301, 11.754], [-3.897, 0.0, 11.833], [-1.922, 3.365, 11.817], [-0.002, -0.054, 11.739], [-3.794, 2.203, 12.58], [-1.889, 5.542, 12.537], [-7.682, 2.248, 12.504], [-1.938, -1.089, 12.495], [-7.664, -4.42, 12.512], [-5.774, -1.119, 12.498], [-5.759, 5.52, 12.503], [-5.944, 0.942, 13.704], [-3.63, 4.429, 13.679], [-2.052, 7.936, 13.668], [-3.914, -2.27, 13.622], [-1.876, 1.074, 13.325], [-7.577, -2.178, 13.466], [-7.692, 4.442, 13.296], [-5.845, 3.262, 15.3], [-6.508, 6.619, 15.117], [-7.896, 4.588, 15.114], [-9.281, 2.543, 15.118], [-10.679, 0.57, 15.144], [-4.487, 5.237, 15.152], [-7.109, 9.939, 15.179], [-8.637, 7.876, 15.145], [-9.982, 5.904, 15.278], [-11.378, 3.964, 15.117], [-5.105, 8.582, 15.131], [-7.197, 1.27, 15.165], [-10.596, 9.221, 15.268], [-12.052, 7.218, 15.159], [-5.749, 11.903, 15.325], [-4.147, 3.618, 16.966], [-4.761, 6.914, 16.877], [-6.192, 4.961, 16.896], [-7.596, 2.937, 16.905], [-8.966, 0.947, 16.914], [-10.408, -1.039, 16.925], [-5.406, 10.189, 16.916], [-6.856, 8.246, 16.885], [-8.219, 6.241, 16.892], [-9.624, 4.215, 16.877], [-11.051, 2.27, 16.871], [-7.466, 11.553, 16.972], [-8.86, 9.549, 16.925], [-10.31, 7.569, 16.939], [-11.681, 5.576, 16.94], [-5.867, 3.258, 18.659], [-6.506, 6.578, 18.659], [-7.911, 4.586, 18.659], [-9.317, 2.595, 18.659], [-10.722, 0.603, 18.659], [-4.461, 5.25, 18.659], [-7.144, 9.898, 18.659], [-8.55, 7.906, 18.659], [-9.955, 5.914, 18.659], [-11.361, 3.922, 18.659], [-5.1, 8.57, 18.659], [-7.272, 1.267, 18.659], [-10.594, 9.234, 18.659], [-12.0, 7.242, 18.659], [-5.739, 11.89, 18.659], [-4.142, 3.59, 20.392], [-4.78, 6.91, 20.392], [-6.186, 4.918, 20.392], [-7.592, 2.927, 20.392], [-8.997, 0.935, 20.392], [-10.403, -1.057, 20.392], [-5.419, 10.23, 20.392], [-6.825, 8.238, 20.392], [-8.23, 6.246, 20.392], [-9.636, 4.254, 20.392], [-11.042, 2.263, 20.392], [-7.464, 11.558, 20.392], [-8.869, 9.566, 20.392], [-10.275, 7.574, 20.392], [-11.68, 5.582, 20.392]]}, "structure_relaxed_by_DFT": {"cell_angstrom": [[-1.917, 9.959, 0.0], [-7.666, -6.639, 0.0], [0.0, 0.0, 25.892]], "elements": ["O", "O", "O", "O", "O", "O", "O", "Ce", "Ce", "Ce", "Ce", "Ce", "Ce", "Ce", "O", "O", "O", "O", "O", "O", "O", "O", "O", "O", "O", "O", "O", "O", "Ce", "Ce", "Ce", "Ce", "Ce", "Ce", "Ce", "O", "O", "O", "O", "O", "O", "O", "O", "O", "O", "O", "O", "O", "O", "Ce", "Ce", "Ce", "Ce", "Ce", "Ce", "Ce", "O", "O", "O", "O", "O", "O", "O", "Ni", "Ni", "Ni", "Ni", "Ni", "Ni", "Ni", "Ni", "Ni", "Ni", "Ni", "Ni", "Ni", "Ni", "Ni", "Ni", "Ni", "Ni", "Ni", "Ni", "Ni", "Ni", "Ni", "Ni", "Ni", "Ni", "Ni", "Ni", "Ni", "Ni", "Ni", "Ni", "Ni", "Ni", "Ni", "Ni", "Ni", "Ni", "Ni", "Ni", "Ni", "Ni", "Ni", "Ni", "Ni", "Ni", "Ni", "Ni", "Ni", "Ni", "Ni", "Ni", "Ni", "Ni", "Ni", "Ni", "Ni", "Ni", "Ni", "Ni"], "positions_angstrom": [[-3.835, 2.213, 5.5], [-1.918, 5.532, 5.5], [-7.668, 2.213, 5.5], [-1.918, -1.107, 5.5], [-7.668, -4.427, 5.5], [-5.751, -1.107, 5.5], [-5.751, 5.532, 5.5], [-5.751, 1.107, 6.263], [-3.835, 4.426, 6.263], [-1.918, 7.746, 6.263], [-3.835, -2.213, 6.263], [-1.918, 1.107, 6.263], [-7.668, -2.213, 6.263], [-7.668, 4.426, 6.263], [-7.668, -0.0, 7.05], [-5.751, 3.319, 7.05], [-3.834, 6.639, 7.05], [-5.751, -3.32, 7.05], [-3.834, -0.0, 7.05], [-1.918, 3.319, 7.05], [-0.001, -0.0, 7.05], [-5.751, 1.106, 8.576], [-3.834, 4.426, 8.576], [-1.918, 7.745, 8.576], [-3.834, -2.214, 8.576], [-1.918, 1.106, 8.576], [-7.668, -2.214, 8.576], [-7.668, 4.426, 8.576], [-7.666, 0.0, 9.373], [-5.75, 3.32, 9.373], [-3.833, 6.639, 9.373], [-5.75, -3.32, 9.373], [-3.833, 0.0, 9.373], [-1.917, 3.32, 9.373], [0.0, 0.0, 9.373], [-3.814, 2.206, 10.24], [-1.921, 5.535, 10.206], [-7.638, 2.236, 10.199], [-1.943, -1.109, 10.198], [-7.67, -4.423, 10.217], [-5.768, -1.097, 10.192], [-5.75, 5.51, 10.217], [-7.711, 0.046, 11.774], [-5.693, 3.281, 11.857], [-3.833, 6.633, 11.803], [-5.73, -3.292, 11.761], [-3.89, -0.005, 11.822], [-1.915, 3.359, 11.806], [-0.001, -0.043, 11.731], [-3.791, 2.202, 12.553], [-1.905, 5.548, 12.505], [-7.678, 2.246, 12.472], [-1.928, -1.092, 12.472], [-7.664, -4.419, 12.492], [-5.774, -1.117, 12.49], [-5.762, 5.52, 12.483], [-5.941, 0.966, 13.704], [-3.657, 4.438, 13.639], [-2.034, 7.912, 13.639], [-3.896, -2.271, 13.6], [-1.881, 1.069, 13.308], [-7.612, -2.127, 13.507], [-7.682, 4.438, 13.275], [-5.848, 3.258, 15.34], [-6.498, 6.623, 15.147], [-7.887, 4.578, 15.117], [-9.302, 2.554, 15.136], [-10.69, 0.566, 15.165], [-4.472, 5.25, 15.185], [-7.112, 9.929, 15.215], [-8.592, 7.872, 15.186], [-9.963, 5.911, 15.352], [-11.393, 3.97, 15.125], [-5.099, 8.59, 15.169], [-7.216, 1.257, 15.216], [-10.572, 9.207, 15.317], [-12.039, 7.213, 15.161], [-5.745, 11.884, 15.406], [-4.141, 3.616, 16.987], [-4.751, 6.91, 16.919], [-6.183, 4.957, 16.93], [-7.597, 2.935, 16.94], [-8.962, 0.942, 16.935], [-10.394, -1.046, 16.952], [-5.401, 10.183, 16.967], [-6.847, 8.241, 16.93], [-8.207, 6.234, 16.935], [-9.623, 4.211, 16.912], [-11.046, 2.266, 16.918], [-7.466, 11.554, 17.003], [-8.85, 9.544, 16.969], [-10.302, 7.566, 16.976], [-11.677, 5.573, 16.974], [-5.862, 3.256, 18.714], [-6.501, 6.575, 18.714], [-7.906, 4.584, 18.714], [-9.312, 2.592, 18.714], [-10.717, 0.6, 18.714], [-4.456, 5.247, 18.714], [-7.14, 9.895, 18.714], [-8.545, 7.903, 18.714], [-9.951, 5.911, 18.714], [-11.356, 3.92, 18.714], [-5.095, 8.567, 18.714], [-7.267, 1.264, 18.714], [-10.59, 9.231, 18.714], [-11.995, 7.239, 18.714], [-5.734, 11.887, 18.714], [-4.137, 3.588, 20.447], [-4.776, 6.907, 20.447], [-6.181, 4.916, 20.447], [-7.587, 2.924, 20.447], [-8.992, 0.932, 20.447], [-10.398, -1.06, 20.447], [-5.415, 10.227, 20.447], [-6.82, 8.235, 20.447], [-8.226, 6.243, 20.447], [-9.631, 4.252, 20.447], [-11.037, 2.26, 20.447], [-7.459, 11.555, 20.447], [-8.864, 9.563, 20.447], [-10.27, 7.571, 20.447], [-11.676, 5.579, 20.447]]}, "notes_on_the_results": {"warnings": ["The ceramic's top, from which the height is taken, is at its highest O, and 0.46 Å above the bare face's. Of the atoms in its outer 1 Å, 5 of 7 O have risen by 0.26 to 0.46 Å. The rest have kept their heights within 0.1 Å."]}, "run_times": ["search of a film's placings with PET-MAD (123 atoms): 128 s on 16 vCPUs (AMD EPYC).", "r²SCAN+rVV10 relaxation of a slab (123 atoms): 1,771 s on 60 vCPUs (AMD EPYC).", "r²SCAN+rVV10 relaxation of a slab, 2 runs (63 atoms): 160 to 3,138 s each on 16 vCPUs (AMD EPYC).", "r²SCAN+rVV10 relaxation of a slab, 2 runs (60 atoms): 143 to 486 s each on 16 vCPUs (AMD EPYC).", "r²SCAN+rVV10 levels of a slab (123 atoms): 699 s on 60 vCPUs (Intel Xeon)."]}